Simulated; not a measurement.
{"formula": "AcTeF", "space_group": "P6_3/mmc", "property": "orbital make-up of the electronic states", "method": {"name": "r²SCAN+rVV10, with Löwdin's projections of the states", "program": "our DFT code", "known_error": "In our tests on 61 crystals, our DFT code and VASP agreed within 0.05 eV on a centre and 1 point on a share nine times in ten, but another choice of orbitals often changes a share by 10 to 60% of itself, and typically moves a centre by 0.1 eV, or by 0.3 for an early metal's d and 0.7 for a metal's p."}, "notes": ["Our DFT code projects the states on free atoms' orbitals, made orthogonal by Löwdin's method, and our own script averages over energy, so counts and shares are approximate.", "A shell's centre is the mean energy of the middle 80% of its filled states, over all its element's atoms, and its marks are the means around their 10% and 90% points. Its count includes its share of the bonds, so a formally empty shell has one too.", "What a shell has below the lowest energy that is counted, as in the 2s bands of N, O and F, is left out, so its count can be short.", "Energies are from the valence-band top, and states are counted down to −12 eV, or −17 for Te 5s. A shell may have gaps between its marks, so its centre is a mean and needn't be a level. Weight in a distant band can pull a mark far out, and the centre too.", "The shares of the highest filled and the lowest empty state are means over any states that are degenerate with them. Those within 0.3 eV can differ, since a flatter band nearby can outweigh that state.", "The rest of the states lies in shells that aren't named, such as most elements' outer s, or in no orbital, as between the atoms. Most metals' empty p shells aren't projected on, so their neighbours' counts and shares take in part of that weight.", "The d shell of Ac is wide enough to take in part of the neighbours' states, so its weight in the filled states can be too high.", "The f shell of Ac is empty in the free atom, so its count is mixed in from other states, and its weight in the filled states depends much on the projection.", "r²SCAN puts the empty f levels of Ac too low, so their share of the lowest empty states can be too high.", "These states are calculated without spin–orbit coupling, which would split Te 5p.", "The remaining notes are on the crystal's structure and ground state.", "The gap in r²SCAN+rVV10 is typically 20 to 30% too narrow, by our tests.", "With spin–orbit coupling a gap in r²SCAN+rVV10 is usually too narrow, so it needn't be nearer the real one than the gap without."], "values": {"filled_shells": {"Ac 6d": {"electrons_per_atom": 1.5, "centre_eV": -3.48, "lower_mark_eV": -9.3, "upper_mark_eV": -0.9}, "Ac 5f": {"electrons_per_atom": 0.4, "centre_eV": -3.27, "lower_mark_eV": -8.8, "upper_mark_eV": -0.7}, "Te 5s": {"electrons_per_atom": 1.6, "centre_eV": -9.87, "lower_mark_eV": -10.4, "upper_mark_eV": -9.5}, "Te 5p": {"electrons_per_atom": 4.4, "centre_eV": -1.41, "lower_mark_eV": -2.3, "upper_mark_eV": -0.6}, "F 2p": {"electrons_per_atom": 5.4, "centre_eV": -5.49, "lower_mark_eV": -6.0, "upper_mark_eV": -4.7}}, "shares_within_0.3_eV_of_the_valence_band_top_percent": {"Te 5p": 81, "Ac 6d": 9, "F 2p": 5, "Ac 5f": 4, "the rest": 2}, "shares_within_0.3_eV_of_the_conduction_band_bottom_percent": {"Ac 6d": 73, "Ac 5f": 16, "Te 5p": 3, "the rest": 8}, "shares_of_the_highest_filled_state_percent": {"Te 5p": 82, "Ac 6d": 8, "F 2p": 7, "Ac 5f": 2, "the rest": 2}, "shares_of_the_lowest_empty_state_percent": {"Ac 6d": 78, "Ac 5f": 15, "the rest": 7}}, "structure": {"cell": {"a": 4.44, "c": 9.213}, "sites": [["Ac", "2c", "1/3", "2/3", 0.25], ["Te", "2a", 0, 0, 0], ["F", "2d", "1/3", "2/3", 0.75]], "relaxed_in": "r²SCAN+rVV10", "starting_structure": "a calculated one from the Alexandria database"}, "ground_state": {"method": "r²SCAN+rVV10", "program": "our DFT code", "energy_above_hull_meV_per_atom": 0, "magnetic_order": "none"}, "run_times": {"this_property": ["Our DFT code, r²SCAN+rVV10 single point with density of states (6 atoms, 147 k-points, 1,350-point k-mesh for the density of states): 6 s on 16 vCPUs (AMD EPYC)."]}}